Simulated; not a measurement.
{"formula": "InI", "space_group": "Cmcm", "property": "relaxed structure and ground state", "method": {"name": "r²SCAN", "program": "dft", "spin_orbit_shift_from": {"band gap": "r²SCAN+SOC", "formation energy": "r²SCAN+SOC"}, "in_general": "The crystal is relaxed with density functional theory in a plane-wave PAW code, using r²SCAN, a meta-GGA functional, with spin. DFT starts from a learned potential's guess (PET-MAD or PET-OMat) where that lies near the starting structure, and from the starting structure too where the guess goes far. A few collinear magnetic orders are tried wherever a moment survives, and the relaxation keeps the starting symmetry unless such an order lowers it. All this is at 0 K, for perfectly ordered crystals, without zero-point energy, spin–orbit coupling, a Hubbard U or long-range dispersion forces."}, "values": {"volume_Å3_per_atom": 37.83, "density_g_per_cm3": 5.31, "formation_energy_eV_per_atom": -0.543, "cohesive_energy_eV_per_atom": 2.37, "band_gap_eV": 1.52, "least_direct_gap_eV": 1.62, "formation_energy_with_spin_orbit_eV_per_atom": -0.526, "band_gap_with_spin_orbit_eV": 1.48, "magnetic_order": "none"}, "structure": {"cell": {"a": 4.881, "b": 12.883, "c": 4.813}, "sites": [["In", "4c", 0, 0.1034, 0.25], ["I", "4c", 0, 0.3532, 0.25]], "relaxed_in": "r²SCAN", "starting_structure": "a measured one from the Crystallography Open Database", "before_relaxation": {"space_group": "Cmcm", "cell": {"a": 4.763, "b": 12.781, "c": 4.909}, "sites": [["In", "4c", 0, 0.1014, 0.25], ["I", "4c", 0, 0.3557, 0.25]]}}, "measured": ["Measured at an unlisted temperature: a = 4.763 Å, b = 12.781 Å and c = 4.909 Å (Meyer and Staffel, Zeitschrift für anorganische und allgemeine Chemie 574, 114, 1989; COD 1541230). The relaxed volume is 1.3% larger. In the measured cell, the relaxed fractional coordinates put every atom within 0.04 Å of its measured place."], "notes_on_the_results": {"notes": ["Relaxed InI: space group Cmcm, 4 atoms in the primitive cell, 37.83 Å³ per atom, 5.31 g/cm³", "Neighbours: In has 5 I (1 at 3.22 and 4 at 3.47 Å) and 2 In at 3.59 Å [2 more I at 4.04 Å]. I has 5 In (1 at 3.22 and 4 at 3.47 Å).", "Formation energy: −0.543 eV per atom, from tetragonal In (space group I4/mmm) and solid I₂ (space group Cmce).", "Magnetism: no moments survive from a start with parallel spins.", "Band gap (r²SCAN): 1.52 eV, indirect, from a point near k = (0.42, 1, 0) to a point near k = (0, 1, 0.33). The least direct gap is 1.62 eV, at a point near k = (0, 1, 0.33). Here k is in the reciprocal axes of the conventional cell.", "Band gap in r²SCAN, with spin–orbit coupling: 1.48 eV, against 1.52 eV without it. With it the least direct gap is 1.54 eV.", "In r²SCAN the coupling raises the formation energy by 0.017 eV per atom, to −0.526."]}, "run_times": {"this_calculation": ["r²SCAN single point, 2 runs (4 atoms): 5 s (36 k-points) and 7 s (75 k-points, spin-polarised) on 4 vCPUs (Intel Xeon).", "r²SCAN relaxation, 2 runs (4 atoms): 25 s (75 k-points, 10 steps) and 78 s (256 k-points, 4 steps) on 4 vCPUs (Intel Xeon).", "r²SCAN single point with band energies, 3 runs (4 atoms, 75 k-points): from 5 s (bands at 28 k-points) to 19 s (bands at 98 k-points) on 4 vCPUs (Intel Xeon), summing to 31 s.", "r²SCAN+SOC single point with band energies (4 atoms, 36 k-points, bands at 12 k-points): 40 s on 4 vCPUs (Intel Xeon).", "Together these used 12 vCPU-minutes."]}}